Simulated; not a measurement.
{"formula": "SrMg3Br8", "space_group": "R-3m", "property": "effective masses", "method": {"name": "r²SCAN+rVV10 without spin–orbit coupling or phonons, as the bare bands' conductivity masses, averaged over each edge's carriers at 300 K", "program": "The DFT code and BoltzTraP2 26.3.1", "known_error": "In our tests against HSE06 with spin–orbit coupling, r²SCAN's mean masses were 8% off for the electrons of 12 semiconductors and 13% off for the holes of nine, which were mostly too light."}, "notes": ["A carrier's mass is the harmonic mean over directions.", "The distance to the next band is the least at one k-point, among the states within 0.1 eV of the edge.", "The remaining notes are on the crystal's structure and ground state.", "The gap of a halide in r²SCAN+rVV10 is typically 25 to 35% too narrow, by our tests."], "structure": {"cell": {"a": 8.04, "c": 18.771}, "sites": [["Sr", "3a", 0, 0, 0], ["Mg", "9e", 0.5, 0, 0], ["Br", "6c", 0, 0, 0.2537], ["Br", "18h", 0.1514, 0.8486, 0.5857]], "relaxed_in": "r²SCAN+rVV10", "starting_structure": "a calculated one from the Alexandria database"}, "values": {"electron_mass_mₑ": 0.33, "electron_masses_by_direction_mₑ": {"in the ab plane": 0.31, "along c": 0.39}, "electron_density_of_states_mass_mₑ": 0.33, "effective_density_of_conduction_states_at_300_K_per_cm3": 4.7e+18, "conduction_bottom_at": "Γ", "distance_to_the_next_conduction_band_eV": 0.62, "hole_mass_mₑ": 1.5, "hole_masses_by_direction_mₑ": {"in the ab plane": 3.8, "along c": 0.67}, "hole_density_of_states_mass_mₑ": 2.2, "effective_density_of_valence_states_at_300_K_per_cm3": 8.3e+19, "valence_top_at": "Γ", "distance_to_the_next_valence_band_eV": 0.13}, "ground_state": {"method": "r²SCAN+rVV10", "program": "dft", "energy_above_hull_meV_per_atom": 57, "magnetic_order": "none"}, "notes_on_the_results": {"notes": ["The remaining notes are on the crystal's structure and ground state.", "The crystal's relaxation began in space group C2/m with 12 atoms in the primitive cell, and ended within 0.03 Å of the higher symmetry of space group R-3m."]}, "run_times": {"this_property": ["r²SCAN+rVV10 single point with band energies, 6 runs (12 atoms, 3×3×3 k-mesh): from 7 s (bands at 48 k-points) to 16 s (bands at 320 k-points) on 16 vCPUs, summing to 52 s.", "BoltzTraP2, band interpolation and Boltzmann transport (12 atoms, 7 bands, 618 irreducible k-points): 26 s on 4 vCPUs (Intel Xeon).", "Together these used 16 vCPU-minutes."]}}